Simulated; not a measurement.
{"material": "amorphous Si₆₆Al₃₄ oxide", "nominal_atomic_percent": {"Al": 12.01, "O": 64.66, "Si": 23.32}, "how_its_cells_were_made": "The learned potential PET-MAD-S 1.6 cooled 6 melts of about 100 atoms (starting temperature 4100 to 4400 K) at 90 to 97 K/ps, with its pressure corrected to DFT's, to 45% of their starting temperature, and then to 300 K in a few ps. VASP, in r²SCAN+rVV10 without spin, then relaxed each glass's atoms and volume at 0 K. Springs kept the hot anions from pairing. So fast a quench leaves more disorder than a real glass has, and the composition may really crystallise or unmix.", "cell": "Number 5 of 6. One cell's values scatter about the glass's.", "atoms_in_the_cell": {"Al": 12, "O": 64, "Si": 23}, "structure": {"method": "A learned potential's quench, last relaxed in r²SCAN+rVV10 by our DFT code.", "cubic_cell_side_angstrom": 11.018, "positions_angstrom": {"Al": [[4.76, 5.12, 9.08], [6.44, 7.46, 10.91], [10.89, 1.65, 0.12], [1.81, 0.02, 10.15], [3.05, 7.13, 7.06], [9.68, 4.06, 3.8], [1.44, 9.77, 6.69], [0.93, 8.45, 4.06], [10.34, 10.73, 8.73], [7.44, 2.58, 4.21], [0.79, 0.1, 3.92], [4.12, 1.89, 10.0]], "O": [[3.25, 6.73, 1.22], [6.3, 8.02, 6.92], [1.55, 9.87, 4.95], [1.75, 3.59, 4.97], [0.03, 3.45, 3.05], [10.68, 3.1, 7.23], [2.58, 1.49, 10.56], [4.13, 1.88, 8.26], [6.81, 7.34, 4.34], [8.98, 9.85, 9.26], [3.19, 9.93, 9.93], [4.81, 3.0, 3.84], [7.08, 0.96, 4.04], [2.06, 7.42, 3.37], [4.3, 1.21, 5.82], [8.96, 2.99, 5.1], [4.6, 3.64, 10.31], [6.57, 7.36, 1.62], [1.98, 7.24, 9.9], [8.21, 3.47, 2.79], [6.77, 5.5, 6.08], [8.39, 10.06, 5.33], [0.01, 1.09, 9.49], [10.45, 7.65, 9.37], [9.79, 9.01, 0.6], [4.61, 8.15, 3.12], [9.67, 5.58, 4.51], [3.79, 8.55, 6.34], [5.22, 4.3, 1.74], [5.84, 4.18, 8.17], [7.16, 3.5, 0.3], [9.49, 4.59, 0.72], [9.28, 1.92, 0.8], [10.68, 10.27, 6.98], [1.55, 8.15, 7.54], [2.41, 0.03, 7.32], [10.92, 7.77, 5.22], [5.57, 8.79, 10.19], [2.66, 3.68, 2.49], [10.41, 0.64, 4.75], [6.38, 3.0, 5.74], [8.02, 7.5, 10.26], [5.26, 0.54, 10.31], [0.18, 9.69, 2.89], [1.7, 1.42, 3.39], [2.49, 6.05, 5.84], [5.77, 5.77, 10.51], [10.72, 5.72, 6.96], [4.05, 5.64, 3.54], [10.89, 4.75, 9.42], [6.9, 9.56, 3.1], [4.93, 10.35, 7.84], [5.79, 10.07, 5.4], [8.68, 7.22, 6.32], [1.82, 4.28, 7.61], [8.2, 3.64, 7.47], [3.98, 3.88, 6.18], [1.29, 8.48, 0.96], [3.91, 6.31, 8.28], [0.64, 3.18, 0.34], [0.78, 9.76, 9.32], [8.97, 1.1, 6.93], [0.62, 0.01, 0.7], [0.77, 5.83, 0.7]], "Si": [[3.88, 0.65, 7.31], [1.51, 3.01, 3.45], [0.94, 8.14, 9.07], [0.14, 9.56, 1.24], [9.24, 2.69, 6.71], [6.24, 8.07, 3.0], [4.77, 10.11, 9.83], [10.04, 6.55, 5.74], [9.59, 10.96, 5.92], [4.13, 4.17, 2.89], [2.47, 4.49, 6.12], [1.83, 7.02, 0.48], [0.24, 4.49, 7.88], [7.05, 10.44, 4.44], [6.78, 4.17, 6.94], [4.74, 2.7, 5.44], [5.76, 4.3, 0.26], [10.99, 4.58, 0.03], [5.22, 9.19, 6.61], [7.15, 7.06, 5.9], [3.5, 7.01, 2.84], [9.23, 8.5, 10.12], [8.56, 3.31, 1.1]]}}, "density": {"method": "The volume that VASP's r²SCAN+rVV10 gave after the learned potential's quench.", "known_error": "It was 4% from the measured density (root mean square) in 45 oxide glasses and dense films.", "g_per_cm3": 2.47}, "thermal_conductivity": {"method": "Calculated by the harmonic theory of Allen and Feldman, in r²SCAN+rVV10 without spin, by our plane-wave PAW DFT code. That relaxed the cell's atoms again at its volume, to 0.003 eV/Å, and found its force constants by perturbation theory, at 500 eV and Γ. They were interpolated to 4×4×4 wavevectors, with the long-ranged forces of the Born charges. A mode's diffusivity sums its couplings to the others by the heat flux, and we gave that sum's delta function a Gaussian's standard deviation of 1.5 meV, which is four spacings of the lower half of the modes. The modes have Bose–Einstein statistics, and the structure is frozen at every temperature. Anharmonicity, the long free paths of sound waves, any electrons' heat and a film's interfaces are left out.", "known_error": "It usually reads low, and it failed its check on films. For about 55 bulk oxide glasses at room temperature, it gave a median 0.8 of the measured value, and 0.65 to 1.1 for eight in ten. About a quarter of those were measured as diffusivities, which we multiplied by our own heat capacities. For 19 oxide and nitride films the median was 0.8 too, but that range was 0.5 to 1.6, and it predicted the changes between one laboratory's films no better than assuming none. In–Zn and In–Ga–Zn oxides read 0.45 to 0.75, and no oxide of Hf or Zr could be checked. Other temperatures are nearly unchecked, and the cold values can be much lower still, as Si₃N₄'s was at 100 K.", "at_300_k_w_per_m_k": 0.978, "along_x_y_and_z_at_300_k_w_per_m_k": [0.99, 1.05, 0.896], "by_temperature_w_per_m_k": {"100 K": 0.463, "150 K": 0.662, "200 K": 0.802, "250 K": 0.903, "300 K": 0.978, "400 K": 1.08, "500 K": 1.14, "600 K": 1.18}}, "dielectric_response": {"method": "Perturbation theory in r²SCAN+rVV10 by our DFT code, on a shifted 2×2×2 mesh, with the ions' part from the harmonic modes at Γ. One soft mode can dominate that part in a cell.", "known_error": "These weren't themselves checked against measurements. In 356 oxide cells both constants were a median 2% above those of a method in VASP, whose static constant erred by about 25% against measured oxides. That one was 1.6 to 1.8 times too high for five of nine films with much La or Zr, and only 0.4 to 0.6 of the four highest measured constants, those of Nb₂O₅, SrTa₂O₆, LaLuO₃ and a bismuth borate.", "electronic_dielectric_constant": 2.34, "static_dielectric_constant": 5.19, "mean_born_charges_e": {"Al": 2.68, "O": -1.65, "Si": 3.19}}, "run_times": ["r²SCAN+rVV10 relaxation, perturbation theory with a field and Allen–Feldman sums in our DFT code (99 atoms): 356 s on 16 vCPUs (AMD EPYC)."]}